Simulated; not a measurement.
{"film": "amorphous InGaZnO₄", "defect": "one H in an oxygen vacancy", "method": "Plane-wave PAW DFT in VASP 6.6.1, with the potentials In_d, Ga_d_GW, Zn, O and H, at 450 eV, in a periodic amorphous cell of about 72 metal atoms, made self-consistent at the one k-point (¼, ¼, ¼). Each run begins with a rough one in PBEsol, which in a charged cell gives a BRMIX warning, as it starts from neutral atoms. Every run is a single point at a structure that r²SCAN relaxed in our DFT code, in a cell that a learned potential had quenched. A defect's structure is a minimum from a search about one site. It needn't be the lowest there, nor its charge the stable one. The cell has one defect for about 100 O, and a uniform background cancels any charge. Its O are matched to the perfect film's by the least movement, which also names any vacant site, and a distance from the defect is from the nearest of that site and its H. r²SCAN and LAK are meta-GGAs, and HSE06 is a screened hybrid. A shift is a core electron's binding energy, as XPS sees it, less its element's mean in the perfect cell. An initial-state shift has no hole, and is that of the depth of r²SCAN's 1s level, for the metals too. A shift with the hole comes from the cost in total energy of taking an electron from one atom's O 1s, In 3d, Ga 2p or Zn 2p shell and out of the cell, while the valence electrons relax, without spin, and the atoms and the other core electrons are held. That cost less the 1s level's depth is set against its mean over eight O, or two atoms of that metal, drawn at random from the perfect cell, and the difference is added to the initial-state shift. A defect's cell is aligned with the perfect one on the levels of the half of the atoms that lie furthest from the defect. The atoms described are any hydroxyl's O, the nearest metal to any H on metal and, where electrons are trapped, the nearby metal or pair of metals whose spheres gain most s electrons in r²SCAN. Beside an H, those must also match the metals that hold the electrons in our DFT code. If that leaves no O or no metal, the most changed one is added, which is that within 4 Å whose 1s level the defect moves most, up or down. In, Ga and Zn count as bonded to O within 2.65, 2.35 and 2.5 Å, and to H within 2.45, 2.2 and 2.25, and H to O within 1.3.", "film's_making": "The film is modelled by 8 cubic, periodic and stoichiometric cells of 168 atoms, with no surface and no hydrogen of their own. A learned potential cooled each from a melt, at 10 K/ps from 1,900 to 700 K, at no pressure. r²SCAN relaxed the cells to zero pressure, though a cube keeps a shear stress of about 1 GPa, and aged them: it put a vacancy (neutral, and +2) or a proton at each O, or a hydride beside each metal atom, relaxed, undid that and relaxed again, and kept any form that was over 0.04 eV lower with no O–O or metal–metal bond. A wider search can still find lower ones. A sputtered or ALD film isn't made so, and its structure may differ.", "known_errors": "An initial-state shift can have the wrong sign beside a defect: in our first 450 or so defects, r²SCAN's hole added 0.4 to 1.0 eV at a hydroxyl, and took 0.3 to 1.0 eV from a metal with trapped electrons, 0.2 ± 0.1 from a hydride's metal and 0.1 ± 0.2 from an O beside a vacancy. Beside a charged defect that was alone, with no free carriers, the shifts would be roughly 0.2 eV higher for each positive charge and lower for each negative one, which can be 100% of them, and that isn't added. The few drawn atoms leave the zero of the shifts with a hole unsure by about 0.04 eV, or 8% of a shift of 0.5 eV. In five defects' cells, a cutoff of 600 eV or four k-points moved r²SCAN's shifts by at most 0.01 eV, or 2% of their mean size. Between gases, such shifts were within about 5% of those of PySCF with all electrons, though each metal had only two or three gases. No larger cell was tried, and no second code has repeated a film.", "lab_check": "Against hydroxyls' measured O 1s shifts in eight crystalline hydroxides and oxyhydroxides, r²SCAN's were 14% (0.16 eV) off on average, mostly too small, which passes our bar of 25%. LAK's and HSE06's were 12% off. In amorphous InGaZnO₄, ZnGa₂O₄ and ZnAl₂O₄, seven separations of O 1s from a metal's line, less the same in that metal's own oxide, were 92% (0.23 eV) off in r²SCAN, which misses that bar, though the sources themselves scatter by 0.1 to 0.3 eV. The shifts of metal–metal bonds in GaSe and InSe had the right sign and were 33% too small, but are too few for a test. No shift at a vacancy or a hydride was checked.", "series": "XPS shifts: single H atoms in oxygen vacancies in amorphous InGaZnO₄", "cell": {"name": "cell 5, site 96", "atoms_with_no_defect": "In24 Ga24 Zn24 O96", "side_Å": 12.84, "film's_density_g/cm³": 5.84}, "charge": "−1", "hydrogen_is": "H on metal", "metals_about_the_vacant_site_in_the_perfect_film": "InGa2Zn", "atoms_within_4_Å_of_the_defect_or_described_below,_by_their_numbers_in_this_cell,_xyz_in_Å": "the vacant site: 0.08 0.31 -0.12; H 167: 0.00 0.00 0.00; Ga 27: -1.46 -0.40 0.50; O 144: 1.93 1.10 -0.58; Ga 43: 0.37 2.24 -0.94; In 18: 1.57 1.01 1.50; Zn 51: 1.48 -0.57 -1.87; O 104: -0.24 -1.42 -2.16; O 164: -1.22 -1.17 2.13; O 125: -2.18 1.22 1.12; O 157: 0.45 2.91 0.82; O 103: -1.40 2.50 -1.31; O 75: -2.89 -0.81 -0.58; O 111: 1.89 -0.80 2.45; O 162: 0.33 1.43 3.13; Ga 45: -0.68 -3.09 -1.50; O 128: 2.66 -1.97 -1.39; O 106: -0.87 -3.52 0.32; In 7: -1.35 2.69 2.27; O 156: 1.22 2.93 -2.42; In 17: -3.43 1.43 -0.52; In 14: -0.37 -2.99 2.47; O 133: 2.09 0.31 -3.48; Ga 34: -1.31 -0.84 -3.67; Zn 67: -3.38 -1.68 -2.27", "about_this_form": ["A wider search in r²SCAN has since found a lower form at this site and charge.", "Its H is bonded as at charge +1, and metals nearby trap the two further electrons. Except in Ga-rich films with no In, such forms nearly always lie over their site's form at +1 in HSE06, even with the Fermi level at the conduction edge."], "atoms": [{"line": "O 1s of atom 144", "is": "the most changed O within 4 Å", "neighbours_(and_how_many_O_each_metal_has)": "Ga at 1.96 Å (4 O), In at 2.12 Å (5 O), Zn at 2.16 Å (4 O), In at 2.23 Å (5 O)", "from_the_defect_Å": 2.07, "in_the_perfect_film": "In at 2.04 Å (4 O), Zn at 2.08 Å (5 O), In at 2.10 Å (6 O)", "moved_from_there_Å": 0.43, "initial-state_shift_in_r²SCAN_eV": 0.93, "of_which_the_change_from_the_perfect_film_eV": 1.15, "shift_with_the_hole_eV": {"r²SCAN": 0.6, "LAK": 0.58, "HSE06": 0.67}}, {"line": "Ga 2p of atom 27", "is": "the nearest metal to an H on metal", "neighbours": "O at 1.82, 1.84 and 1.87 Å; H at 1.59 Å; nearest metal In at 2.87 Å", "from_the_defect_Å": 1.59, "in_the_perfect_film": "O at 1.82, 1.85, 1.85 and 1.86 Å; nearest metal Zn at 2.98 Å", "moved_from_there_Å": 0.06, "initial-state_shift_in_r²SCAN_eV": -0.11, "of_which_the_change_from_the_perfect_film_eV": 0.07, "shift_with_the_hole_eV": {"r²SCAN": -0.3, "LAK": -0.35, "HSE06": -0.32}}, {"line": "Ga 2p of atom 34", "is": "a metal with a share of the trapped electrons", "neighbours": "O at 1.90, 1.92 and 1.94 Å; nearest metal Zn at 2.59 Å", "from_the_defect_Å": 3.98, "in_the_perfect_film": "O at 1.82, 1.83, 1.84 and 1.98 Å; nearest metal Zn at 2.90 Å", "moved_from_there_Å": 1.33, "s_electrons_gained_in_r²SCAN": 0.1, "initial-state_shift_in_r²SCAN_eV": 0.05, "of_which_the_change_from_the_perfect_film_eV": 0.03, "shift_with_the_hole_eV": {"r²SCAN": -0.47, "LAK": -0.52, "HSE06": -0.52}}, {"line": "Zn 2p of atom 67", "is": "a metal with a share of the trapped electrons", "neighbours": "O at 1.96, 2.00 and 2.18 Å; nearest metal Zn at 2.55 Å", "from_the_defect_Å": 4.4, "in_the_perfect_film": "O at 1.96, 1.98, 1.99 and 2.08 Å; nearest metal Ga at 3.00 Å", "moved_from_there_Å": 1.03, "s_electrons_gained_in_r²SCAN": 0.05, "initial-state_shift_in_r²SCAN_eV": 0.66, "of_which_the_change_from_the_perfect_film_eV": 0.3, "shift_with_the_hole_eV": {"r²SCAN": -0.02, "LAK": -0.08, "HSE06": -0.06}}], "other_atoms_within_4_Å": {"columns": "the atom (and its neighbours), its distance from the defect in Å, its initial-state shift in r²SCAN, and the change in that from the perfect film, in eV", "rows": ["Ga 43 (4 O) 2.11 0.71 0.33", "In 18 (5 O and 1 H, was 6 O) 2.31 0.53 0.51", "Zn 51 (4 O, was 5 O) 2.42 -0.02 0.26", "O 104 (Ga2Zn) 2.60 0.12 0.55", "O 164 (InGaZn) 2.72 -0.16 -0.02", "O 125 (In2Ga) 2.73 -0.50 -0.35", "O 157 (In2GaZn) 2.79 0.42 0.26", "O 103 (In3Ga) 2.90 0.04 -0.29", "O 75 (InGaZn, was Ga2Zn) 3.05 -0.48 -0.33", "O 111 (In2Ga) 3.19 0.04 0.20", "O 162 (In3Zn) 3.44 0.08 0.16", "Ga 45 (4 O) 3.50 0.29 0.70", "O 128 (In2Zn) 3.59 -0.52 0.12", "O 106 (InGaZn2, was GaZn2) 3.64 0.12 0.70", "In 7 (6 O) 3.66 -0.22 -0.11", "O 156 (Ga3) 3.67 0.38 -0.08", "In 17 (6 O, was 5 O) 3.70 -0.48 -0.33", "In 14 (5 O) 3.89 0.40 0.07", "O 133 (GaZn2, was Ga2Zn2) 3.92 -0.33 -0.91"]}, "initial-state_shifts_in_r²SCAN_of_the_cell's_95_O": {"mean_change_from_the_perfect_film_of_the_13_within_4_Å_eV": 0.09, "greatest_eV": {"here": 0.93, "at_the_same_sites_in_the_perfect_film": 0.68}, "number_over_+0.8_eV": {"here": 3, "at_the_same_sites_in_the_perfect_film": 0}}, "rough_addition_to_the_shifts_beside_the_defect_if_it_were_alone,_with_no_background_or_free_carriers,_as_a_point_charge_in_the_film's_calculated_static_permittivity_eV": -0.2, "mean_seconds_for_one_hole_on_16_vCPUs,_with_the_last_two_starting_from_r²SCAN's_orbitals": {"the start in PBEsol": 260, "r²SCAN": 515, "LAK": 612, "HSE06": 2913}, "run_times": ["r²SCAN ground state, with core levels and field gradients, in VASP, 2 runs (168 atoms): 502 to 697 s each on 16 vCPUs (AMD EPYC).", "single points with a core hole in r²SCAN, then LAK, then HSE06, in VASP, 4 runs (168 atoms): 3,410 to 6,457 s each on 16 vCPUs (AMD EPYC, Intel Xeon).", "LAK ground state, with core levels and field gradients, in VASP (168 atoms): 678 s on 16 vCPUs (AMD EPYC).", "HSE06 ground state, with core levels and field gradients, in VASP (168 atoms): 2,947 s on 16 vCPUs (Intel Xeon)."]}